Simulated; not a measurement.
{"formula": "Li2Mn(HPO4)(PO4)", "space_group": "P2_1", "property": "magnetic ground state among collinear orders", "method": {"name": "r²SCAN+U (U = 1.7 eV on Mn)", "program": "dft", "known_error": "On oxides and halides with a U in our tests, it told rightly whether a magnet has a net moment or is an antiferromagnet in 158 of 184, missed measured ordered moments by 0.3 μB on average, and gave an order to 10 of 11 that really have none. Its competing phases and elements may have used any of our builds. Put on one zero, their energies agreed within 0.13 meV per atom in nine of ten, but about one magnetic run in fifty ended in another state."}, "notes": ["The moments are spins alone, and a site's is that within a sphere whose radius is about 0.4 of its atom's shortest bond.", "In our tests on oxides, the gap in r²SCAN with a U missed measured ones by 0.5 eV on average, and was about as often too wide as too narrow."], "caution": "Some of these results are doubtful; see the notes after them.", "structure": {"cell": {"a": 4.726, "b": 8.229, "c": 7.528, "beta": 104.47}, "sites": [["Li", "2a", 0.1358, 0, 0.0988], ["Li", "2a", 0.3517, 0.7229, 0.4037], ["Mn", "2a", 0.2469, 0.3613, 0.2533], ["H", "2a", 0.2753, 0.3516, 0.7616], ["P", "2a", 0.1237, 0.0027, 0.4884], ["P", "2a", 0.3802, 0.7183, 0.0059], ["O", "2a", -0.0021, 0.4129, 0.6933], ["O", "2a", 0.1103, 0.5236, 0.4], ["O", "2a", 0.139, 0.8354, 0.9054], ["O", "2a", 0.2417, 0.1678, 0.4542], ["O", "2a", 0.262, 0.5562, 0.0465], ["O", "2a", 0.3671, 0.8888, 0.5976], ["O", "2a", 0.383, 0.1991, 0.1011], ["O", "2a", 0.4929, 0.3071, 0.8066]], "relaxed_in": "r²SCAN+U (U = 1.7 eV on Mn)", "starting_structure": "a calculated one from the Materials Project"}, "values": {"magnetic_order": "antiferromagnetic", "kind_of_order_is_decided_in_this_method": true, "net_moment_μB_per_formula_unit": 0.0, "site_moments_μB": {"Mn": [3.36, -3.36]}, "list_of_orders": [{"order": "the ground state's order (spins opposed in all of the Mn–Mn pairs at 4.73 Å, all at 5.66 Å and all at 5.70 Å)", "energy_meV_per_magnetic_atom": -2.0}, {"order": "spins opposed in none of the Mn–Mn pairs at 4.73 Å, all at 5.66 Å and all at 5.70 Å", "energy_meV_per_magnetic_atom": -0.5}, {"order": "spins opposed in none of the Mn–Mn pairs at 4.73 Å, none at 5.66 Å and all at 5.70 Å", "energy_meV_per_magnetic_atom": -0.3}, {"order": "spins opposed in none of the Mn–Mn pairs at 4.73 Å, half at 5.66 Å and half at 5.70 Å", "energy_meV_per_magnetic_atom": -0.2}, {"order": "parallel spins", "energy_meV_per_magnetic_atom": 0}]}, "ground_state": {"method": "r²SCAN+U", "program": "dft", "energy_above_hull_meV_per_atom": 6}, "notes_on_the_results": {"notes": ["By their coarse meshes of k-points, the list's energies can be several meV off.", "Spins are opposed in all of the Mn–Mn pairs at 4.73 Å and in all at 5.66 Å. The spins form alternating (101) layers, 3.5 Å apart.", "This is the lowest state found from ten collinear starts. The list's distances and energies, per Mn, are from rougher runs with fewer k-points, on the structure relaxed from parallel spins. With the full k-points, and relaxed only where that promised a gain, this state lies 2.0 meV per Mn below parallel spins. Relaxing this order promised next to no gain, so its structure is the one to which the parallel start relaxed. The list leaves out further states, from −0.2 up.", "The electrons with a U may settle in several states, and this is the lowest that a search found in this cell."]}}